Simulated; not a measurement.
{"formula": "Y2Co2Al", "space_group": "C2/c", "property": "Bader charges", "method": {"name": "r²SCAN, with Bader's analysis of the density", "program": "our DFT code", "known_error": "In our tests on over 100 crystals, our DFT code's and VASP's mean charges of an element differed by 0.01 e in the median, and by about 0.3 e at most, in perchlorates, where our DFT code's match a calculation with all the electrons."}, "notes": ["A Bader charge is not an oxidation state: in a salt it's usually smaller, and in an alloy it also counts how the atoms share the space.", "Our own script averages the atoms' charges, and gives any maximum of the density on a bond between two like atoms of a non-metal or metalloid to those atoms.", "Electrons between the atoms, as in an electride, count as an atom's unless the density has a maximum there.", "The remaining notes are on the crystal's structure and ground state.", "r²SCAN puts the magnetic metals Cr, Fe and Co too low in energy beside many of their compounds, so one that has been made can seem unstable, most of all where that element is among its competing phases.", "r²SCAN can give a metal moments that are too large, or that the real one lacks, and can choose the wrong order."], "caution": "The crystal's structure or ground state is in some doubt; see the notes after the results.", "structure": {"cell": {"a": 9.328, "b": 5.467, "c": 7.584, "beta": 103.8}, "sites": [["Y", "8f", 0.1469, 0.1456, 0.1465], ["Co", "8f", 0.1452, 0.3512, 0.5072], ["Al", "4e", 0, 0.624, 0.25]], "relaxed_in": "r²SCAN", "starting_structure": "a calculated one from the Alexandria database"}, "values": {"mean_charges_e": {"Y": 1.5, "Co": -1.65, "Al": 0.3}, "mean_basin_volumes_Å3": {"Y": 16.2, "Co": 22.3, "Al": 16.9}}, "ground_state": {"method": "r²SCAN", "program": "our DFT code", "energy_above_hull_meV_per_atom": 16, "magnetic_order": "antiferromagnetic"}, "notes_on_the_results": {"notes": ["The remaining notes are on the crystal's structure and ground state.", "Another structure of this formula, one built by analogy with a form of Tb₂Co₂Al, in space group Immm, lies 7 meV per atom below the crystal."]}, "run_times": {"this_property": ["Our DFT code, r²SCAN single point with Bader charges (20 atoms, 270 k-points, spin-polarised): 1.7 min on 16 vCPUs (AMD EPYC)."]}}